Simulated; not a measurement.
{"formula": "PdH", "space_group": "Fm-3m", "property": "the elastic constants, and the bulk, shear and Young's moduli", "method": {"name": "small strains, starting from the crystal as relaxed in r²SCAN+rVV10", "program": "our DFT code", "run_in": "r²SCAN+rVV10", "as_run": ["Our DFT code strained the relaxed crystal, in r²SCAN+rVV10."], "in_general": "The cell is strained slightly along each independent direction, its atoms are relaxed, and the elastic constants are read from the stresses, in the ground state's own method and magnetic order. The moduli are Hill's means for a dense polycrystal at 0 K. They say how a perfect crystal gives at first, and nothing of when it yields or breaks. Our DFT code, VASP or ABINIT gives the forces and stresses, and our own scripts fit the constants to them. Outside our DFT code they also relax the atoms, and they correct VASP's stress for its cutoff."}, "notes": ["Our DFT code strained the relaxed crystal, in r²SCAN+rVV10."], "structure": {"cell": {"a": 4.085}, "sites": [["Pd", "4a", 0, 0, 0], ["H", "4b", 0.5, 0.5, 0.5]], "relaxed_in": "r²SCAN+rVV10", "starting_structure": "a measured one from the Crystallography Open Database"}, "values": {"bulk_modulus_in_GPa": 196, "shear_modulus_in_GPa": 42, "Young's_modulus_in_GPa": 117}, "notes_on_the_results": {"notes": ["Elastic constants in GPa (atoms relaxed under strains of about 2%): C₁₁ = 225, C₁₂ = 182, C₄₄ = 65.9.", "A polycrystal, by Hill's mean: bulk modulus 196 GPa, shear modulus 41.9 GPa, Young's modulus 117 GPa, Poisson's ratio 0.40."]}, "run_times": {"this_calculation": ["Our DFT code, r²SCAN+rVV10 relaxation in a fixed cell for the elastic constants, 2 runs (2 atoms, 28×28×28 k-mesh, 1 step): 6 to 9 s each on 16 vCPUs (AMD EPYC)."]}}